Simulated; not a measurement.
{"formula": "LaIrIn2", "space_group": "Cmcm", "property": "surface energy and work function", "of": {"face": "(1 0 0)", "termination": "LaIrIn2, with LaIrIn2 at 2.23 Å beneath it as cut"}, "method": {"name": "r²SCAN on a slab", "program": "dft", "known_error": "In our r²SCAN tests, work functions were 0.2 eV too low on average and up to 0.7 (37 faces of 16 crystals), and five elements' mean surface energies within 21% of measurement; compounds' are untested."}, "notes": ["The surface stress is rough: in our test on one face of a metal, it went from 0.8 to 1.9 N/m with the mesh and the thickness.", "The cut breaks 19.1 La–In (3.43 to 3.53 Å), 9.6 Ir–In (2.84 Å), 4.8 In–In (3.15 Å) and 4.8 La–Ir (3.19 Å) bonds per nm², for the two new faces together.", "The slab is bare and stoichiometric. A learned potential (PET-OMat) chose its cut and starting positions, from which r²SCAN relaxed it. A reconstruction may have been missed, and no other thickness was tried.", "The values leave out spin–orbit coupling."], "structure": {"cell": {"a": 4.465, "b": 10.285, "c": 8.14}, "sites": [["La", "4c", 0, 0.0648, 0.25], ["Ir", "4c", 0, 0.7865, 0.25], ["In", "8f", 0, 0.3504, 0.051]], "relaxed_in": "r²SCAN", "starting_structure": "a calculated one from the Materials Project", "slab": {"atoms": 40, "thickness_A": 11.2, "surface_cell": {"a": 8.14, "b": 10.29, "gamma": 90.0}}}, "values": {"surface_energy_J_per_m2": 1.1, "work_function_eV": 3.78, "tensile_surface_stress_averaged_over_directions_N_per_m": 1.7, "outer_atoms_move_out_from_slab_middle_A": {"La": -0.05, "Ir": -0.21, "In": 0.09}}, "ground_state": {"method": "r²SCAN", "program": "dft", "energy_above_hull_meV_per_atom": 0, "magnetic_order": "none"}, "run_times": {"this_property": ["The learned potential PET-OMat, first guess at the structure, which DFT may not use (8 atoms): 8 s on 4 vCPUs (Intel Xeon).", "The learned potential PET-OMat, screening and relaxations of candidate slabs, 3 runs (at most 112 atoms): from 26 s (1 face) to 3.2 min (14 faces) on 16 vCPUs, summing to 4.1 min.", "r²SCAN relaxation in a fixed cell, 3 runs (cell with vacuum): from 31 s (16 atoms, 81 k-points, 4 steps) to 80 s (40 atoms, 20 k-points, 6 steps) on 16 vCPUs, summing to 2.8 min.", "r²SCAN single point, 2 runs: 40 s (8 atoms, 1,183 k-points) and 76 s (24 atoms, 91 k-points, cell with vacuum) on 4 vCPUs.", "r²SCAN single point, 4 runs: from 16 s (8 atoms, 1,260 k-points) to 73 s (40 atoms, 42 k-points, cell with vacuum) on 16 vCPUs (AMD EPYC), summing to 2.3 min.", "Together these used 2.6 vCPU-hours.", "These runs were for 3 cuts of its faces together."]}}